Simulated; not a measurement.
{"formula": "YCrPoO6", "space_group": "P-31c", "property": "refractive index and optical absorption", "method": {"name": "r²SCAN by independent particles, moved to HSE06's gap, without excitons, local fields, phonons or spin–orbit coupling", "program": "dft", "known_error": "We have no test on magnets, and in our tests on 54 other crystals with direct gaps over 1.2 eV, it missed the refractive index measured below the gap by 3% on average."}, "notes": ["The onsets share the error of HSE06's gap. In our tests on 44 magnetic insulators of 3d metals, HSE06 missed the measured gap, mostly an edge of absorption, by 0.7 eV on average, and was usually too wide.", "The remaining notes are on the crystal's structure and ground state.", "Nearly all the compounds of Po from which the hull is built are copies of like elements' compounds, so a missing competing phase is likelier than usual.", "r²SCAN can choose the wrong magnetic order, or give one to a crystal that really has none."], "caution": "Some of these results are doubtful; see the notes after them.", "values": {"refractive_index_at_long_wavelengths": 2.44, "electronic_permittivity": 5.94, "refractive_index_at_589_nm": 3.28, "refractive_index_at_589_nm_by_polarisation": {"across c": 3.7, "along c": 2.21}, "birefringence_at_long_wavelengths": 0.573, "birefringence_at_589_nm": 1.541, "abbe_number": null, "onset_of_direct_absorption_at_1_per_μm_eV": 2.05, "onset_above_band_gap_eV": 0.11, "onset_of_direct_absorption_at_10_per_μm_eV": 2.26, "direct_absorption_at_589_nm_per_μm": 2.8, "efficiency_of_an_ideal_solar_cell_0.5_μm_thick_by_direct_absorption_percent": 18.5}, "structure": {"cell": {"a": 5.258, "c": 9.692}, "sites": [["Y", "2b", 0, 0, 0], ["Cr", "2c", "1/3", "2/3", 0.25], ["Po", "2d", "2/3", "1/3", 0.25], ["O", "12i", -0.0191, 0.3466, 0.6375]], "relaxed_in": "r²SCAN", "starting_structure": "a guess, made by putting other elements into another crystal's structure, with its cell estimated from like compounds, by learned potentials and a fit to DFT's volumes"}, "ground_state": {"method": "r²SCAN", "program": "dft", "energy_above_hull_meV_per_atom": 136, "magnetic_order": "antiferromagnetic"}, "notes_on_the_results": {"notes": ["Every transition is moved up by 1.26 eV, which makes the least direct gap 2.04 eV, as in HSE06. The band gap in HSE06 is 1.95 eV, and without phonons nothing is absorbed between the two.", "The transition across r²SCAN's least direct gap is weak: its Kane energy 2|p|²/m is 0.02 eV, as a mean over polarisations (0.02 across c and 0.00 along c). No transition at that point up to 3.0 eV higher has a mean Kane energy of 1 eV.", "Some polarisation reaches 1 per μm at 2.04 eV, and at 2.24 eV all of them do, a spread of 0.19 eV. By axis, it is first reached at 2.04 eV across c and 2.24 eV along c.", "Up to 9 eV, the mean ε₂, smoothed by 0.1 eV, has peaks of 13 at 2.5 eV, 3.3 at 5.0 eV and 7.6 at 8.3 eV.", "Light of 589 nm lies above the direct gap, so the index there is the real part of a complex one, which we haven't tested and which can change fast with the wavelength. The mean index doesn't rise from 656 nm to 486, where it is 2.89 and 2.56, so it has no Abbe number.", "Sunlight (AM1.5G) offers 15.8 mA/cm² above the band gap of 1.95 eV, of which a film 500 nm thick on a mirror, with no reflection at its front, absorbs 12.3 by direct transitions. With only the radiative loss of a perfect absorber with that gap, a film's efficiency would be 18.5%. That is as uncertain as the absorption near the edge.", "The shift exceeds the gap that it corrects, so the strength of the absorption near the edge is uncertain. Where that absorption is strong, the index is uncertain too, even at long wavelengths. In a magnet one shift for all transitions is crude, and those within an ion's own shell, which colour many such crystals, are missing. Its magnetic order, with its orbitals, has less symmetry than the given structure, and so adds to any difference between polarisations. Domains, or warmth, would average that part out. If p, d or f levels of Po form a band edge, spin–orbit coupling mixes them, which can brighten a weak or forbidden transition, though not one that parity forbids, and can shrink the spread between polarisations.", "The order of its spins splits polarisations that the given structure makes alike, so the spread of the onsets is unsure, and the birefringence may owe something to that order.", "The remaining notes are on the crystal's structure and ground state.", "A non-collinear magnetic order, of which none was calculated, is likely to be lower.", "The ground state's band edges weren't searched for again with spin–orbit coupling, so its gap with that may be too wide.", "Without a U, the gap in r²SCAN of a compound with moments on an open d shell can be several times too narrow."]}, "run_times": {"this_property": ["HSE06 single point with band energies (36 atoms, 16 k-points, bands at 6 k-points, spin-polarised): 7.0 min on 16 vCPUs (Intel Xeon).", "r²SCAN single point with independent-particle optics, 2 runs (36 atoms, 90 k-points, spin-polarised): 90 s (1 k-point for the optics, 86 empty bands) and 59 min (142 empty bands, k·p interpolation between the k-points) on 16 vCPUs (Intel Xeon).", "Together these used 18 vCPU-hours."]}}